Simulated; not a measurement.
{"formula": "AcGeMoO6", "space_group": "P312", "property": "refractive index and optical absorption", "method": {"name": "r²SCAN+U by independent particles, moved to HSE06's gap, without excitons, local fields, phonons or spin–orbit coupling", "program": "dft", "known_error": "We have no test on magnets, and in our tests on 54 other crystals with direct gaps over 1.2 eV, it missed the refractive index measured below the gap by 3% on average."}, "notes": ["In a magnet one shift for all transitions is crude, and those within an ion's own shell, which colour many such crystals, are missing.", "Spin–orbit coupling, which is left out, may change the gap and this spectrum.", "The onsets share the error of HSE06's gap. In our one test on a magnet of a 4d or 5d metal HSE06's gap was about 2 eV wider than the measured one, and in 44 magnetic insulators of 3d metals it missed by 0.7 eV on average.", "The remaining notes are on the crystal's structure and ground state.", "The gap in r²SCAN+U may be too narrow, but a U on Mo or W can also open a gap in a crystal that is really a metal.", "r²SCAN+U can choose the wrong magnetic order, or give one to a crystal that really has none.", "A U can give moments to a compound with one d electron that really has none, as it does the metal SrVO₃, and VO₂, whose ions really pair."], "caution": "Some of these results are doubtful; see the notes after them.", "structure": {"cell": {"a": 5.174, "c": 5.308}, "sites": [["Ac", "1a", 0, 0, 0], ["Ge", "1d", "1/3", "2/3", 0.5], ["Mo", "1f", "2/3", "1/3", 0.5], ["O", "6l", 0.0106, 0.395, 0.2961]], "relaxed_in": "r²SCAN+U (U = 2.7 eV on Mo)", "starting_structure": "a calculated one from the Alexandria database"}, "values": {"refractive_index_at_long_wavelengths": 2.11, "electronic_permittivity": 4.44, "refractive_index_at_589_nm": 2.22, "refractive_index_at_589_nm_by_polarisation": {"across c": 2.25, "along c": 2.15}, "birefringence_at_long_wavelengths": 0.061, "birefringence_at_589_nm": 0.129, "abbe_number": null, "onset_of_direct_absorption_at_1_per_μm_eV": 2.25, "onset_above_band_gap_eV": 0.25, "onset_of_direct_absorption_at_10_per_μm_eV": 3.61, "direct_absorption_at_589_nm_per_μm": 0.25, "efficiency_of_an_ideal_solar_cell_0.5_μm_thick_by_direct_absorption_percent": 12.4}, "ground_state": {"method": "r²SCAN+U", "program": "dft", "energy_above_hull_meV_per_atom": 35, "magnetic_order": "antiferromagnetic"}, "notes_on_the_results": {"notes": ["Every transition is moved up by 0.32 eV, which makes the least direct gap 2.06 eV, as in HSE06. The band gap in HSE06 is 2.00 eV, and without phonons nothing is absorbed between the two.", "The transition across r²SCAN+U's least direct gap is forbidden or nearly so: its Kane energy 2|p|²/m is under 0.01 eV. No transition at that point up to 3.0 eV higher has a mean Kane energy of 1 eV.", "Some polarisation reaches 1 per μm at 2.19 eV, but from 3.16 to 3.56 eV none does, and only at 3.61 eV do they all. By axis, it is first reached at 2.22 eV across c and 3.59 eV along c. In between, the strongest absorption falls back to 0.00 per μm, at 3.39 eV.", "Up to 9 eV, the mean ε₂, smoothed by 0.1 eV, has peaks of 0.29 at 2.6 eV, 0.69 at 3.6 eV and 3.7 at 4.8 eV.", "Light of 589 nm lies above the direct gap, so the index there is the real part of a complex one, which we haven't tested and which can change fast with the wavelength. The mean index rises by 0.0512 from 656 to 486 nm, for an Abbe number of 23.8, which doesn't count, since the crystal absorbs at or near those wavelengths.", "Sunlight (AM1.5G) offers 14.6 mA/cm² above the band gap of 2.00 eV, of which a film 500 nm thick on a mirror, with no reflection at its front, absorbs 8.0 by direct transitions. With only the radiative loss of a perfect absorber with that gap, a film's efficiency would be 12.4%.", "The order of its spins splits polarisations that the given structure makes alike, so the spread of the onsets is unsure, and the birefringence may owe something to that order.", "A weaker band lies below the main absorption, and the onset at 1 per μm may be either's.", "HSE06 can hold up moments and open a false gap in a compound of a 4d or 5d metal that is really a metal, as many ruthenates and molybdates are."]}, "run_times": {"this_property": ["HSE06 single point, 2 runs (18 atoms, 32 k-points, spin-polarised): 51 to 64 s each on 16 vCPUs (Intel Xeon).", "PBEsol+U single point, 2 runs (18 atoms, 12 k-points, spin-polarised): 34 to 40 s each on 4 vCPUs (Intel Xeon).", "PBEsol+U search for the lowest filling of the orbitals (18 atoms, 12 k-points, spin-polarised, light settings): 78 s on 4 vCPUs (Intel Xeon).", "r²SCAN+U single point with independent-particle optics, 2 runs (18 atoms, 256 k-points, spin-polarised): 2.6 min (1 k-point for the optics, 60 empty bands) and 2.9 h (88 empty bands, k·p interpolation between the k-points) on 16 vCPUs (Intel Xeon).", "Together these used 48 vCPU-hours."]}}